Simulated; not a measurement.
{"formula": "Cs2RbIrO6", "space_group": "Fm-3m", "property": "band gap", "method": {"name": "HSE06, without phonons or spin–orbit coupling, but for the values that name the coupling", "program": "dft", "known_error": "We have no test on such crystals, and in our tests on nine compounds of Pd, Pt or Ir without moments, none an oxide, fluoride or chloride, HSE06 missed the measured gap by 0.3 eV on average, either way."}, "notes": ["In our tests on eight semiconductors of Ru or Ir, HSE06's gaps were 0.3 eV wider than measured on average, and r²SCAN's were the nearer in six.", "The change that spin–orbit coupling makes to the gap is from HSE06 made self-consistent with it."], "structure": {"cell": {"a": 9.173}, "sites": [["Cs", "8c", 0.25, 0.25, 0.25], ["Rb", "4a", 0, 0, 0], ["Ir", "4b", 0.5, 0.5, 0.5], ["O", "24e", 0.2997, 0, 0]], "relaxed_in": "r²SCAN", "starting_structure": "a calculated one from the Open Quantum Materials Database"}, "values": {"band_gap_eV": 1.56, "gap_type": "indirect, but nearly direct", "valence_top_at": "Γ", "conduction_bottom_at": "X", "least_direct_gap_eV": 1.57, "least_direct_gap_at": "X", "band_gap_with_spin_orbit_eV": 1.49, "least_direct_gap_with_spin_orbit_eV": 1.51}, "ground_state": {"method": "r²SCAN", "program": "dft", "energy_above_hull_meV_per_atom": 66, "band_gap_eV": 0.75, "band_gap_with_spin_orbit_eV": 0.69, "magnetic_order": "none"}, "run_times": {"this_property": ["HSE06 single point with band energies, 2 runs (10 atoms): 4 s (3×3×3 k-mesh, bands at 1 k-point) and 27 s (5×5×5 k-mesh, bands at 3 k-points) on 16 vCPUs.", "HSE06+SOC single point with band energies (10 atoms, 3×3×3 k-mesh, bands at 1 k-point): 28 s on 16 vCPUs (AMD EPYC).", "Together these used 16 vCPU-minutes."]}}